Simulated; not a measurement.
{"molecule": "Al(OMe)", "what": "How methoxoaluminium ionises, takes up an electron and breaks into ions, in the gas", "formula": "CH3AlO", "ligands": {"OMe": "methoxo"}, "about": "Each species is calculated as one molecule in vacuum, in its lowest form found. Molecules are chosen to fill series, and some have never been made.", "series": ["The ions of M(OMe), in the gas", "The ions of AlX, in the gas", "The ions of AlHₙ(OMe), in the gas", "The ions of AlMeₙ(OMe), in the gas", "The ions of AlClₙ(OMe), in the gas", "The ions of Al(OMe)ₙ, in the gas", "Ions by the loss of OMe from M(OMe), in the gas", "Ions by the loss of X from AlX, in the gas", "Ions by the loss of OMe from AlHₙ(OMe), in the gas", "Ions by the loss of OMe from AlMeₙ(OMe), in the gas", "Ions by the loss of OMe from AlClₙ(OMe), in the gas", "Ions by the loss of OMe from Al(OMe)ₙ, in the gas"], "method": {"program": "PySCF 2.15.1, with density fitting. Our own code converges most of its orbitals, by direct minimisation, moves the atoms, and does some of its sums in a faster order.", "structures": "Relaxed in ωB97X-D3(BJ) and def2-TZVP (def2-SVP on C and H past 12 atoms), with core potentials beyond Kr, and with diffuse s and p functions for an anion. Differences of its forces gave the harmonic vibrations. Hirshfeld's charges and spins rest on spherical, spin-restricted Hartree–Fock atoms in their ground configurations, with fractional fillings.", "search": "A neutral's shapes, conformers and spins were searched with the learned potential OrbMol-v2, and then with DFT. Each ion was relaxed in its likely spins, first in def2-SVP, from the neutral's structure, from forms that the potential proposed and, with up to 8 atoms, from stretched and bent ones. It's the lowest form that any start reached, even if its bonds changed. Other isomers weren't searched for, and may lie lower.", "energies": "Differences of single points on those structures, with all electrons and scalar relativity (X2C), in x2c-TZVPPall with diffuse s, p and d functions (on H, x2c-TZVPall with a diffuse s). Each electronic state is the lowest found in ωB97X-D3(BJ), and the other methods start from it. Open shells are unrestricted, and so is a singlet where that was found to lower it. The main method is ωB97M-V, whose VV10 term is added after convergence, and B2GP-PLYP is a double hybrid. Each species has the spin that is lowest in ωB97M-V, unless all three other functionals put another lower. PBE0, and r²SCAN more so, tend to spread a hole or an extra electron too widely, which makes such ions too stable. An anion counts only if it holds its electron, in ωB97M-V and at its own structure, since the energy of one that doesn't depends on the basis.", "CCSD(T)": "On BHandHLYP's determinant of the same state, in x2c-QZVPPall with diffuse s to f functions (on H, x2c-TZVPPall with diffuse s and p). The empty orbitals are cut to the natural ones with fillings over about 10⁻⁴, and MP2 adds the rest. The valence is correlated, with the outer core of groups 1 to 12 and the filled d shell of groups 13 and 14. It isn't extrapolated to a complete basis.", "shared_terms": "Every method's value includes the same spin–orbit shift, from two-component X2C with Boettger's screening, in a split-valence basis, with 30% exact and 70% non-collinear Slater exchange, whose spin part is scaled where a transition metal's spin would otherwise change. In tests that scaling itself lowered a state by up to 0.14 eV (2% of an ionisation energy), and which states had it isn't recorded. The shift can also miss much of a degenerate level's lowering, which matters most in small radicals of heavy metals. Adiabatic values and thresholds are for 0 K, with the same unscaled zero-point energies. Vertical ones have none. An affinity is positive where the anion lies below the neutral.", "neutrals_whose_search_was_refined_in_PBE0-D3(BJ)_in_dft": ["OCH3"]}, "checks_against_measurements": ["On 58 measured vertical ionisation energies of main-group molecules (all closed-shell, and mostly halides, hydrides and organics), ωB97M-V is off by a mean of 0.14 eV (1.3%), which passes the limit of 3% that was set beforehand, as do its trends. It had no case like this one, so this counts as unchecked.", "On 34 measured adiabatic ionisation energies of main-group molecules (mostly small hydrides, halides and alkyls, and none of Ga, In, Sn or Zn), ωB97M-V is off by a mean of 0.16 eV (1.6%), which passes the limit of 3% that was set beforehand, as do its trends. It had no case like this one, so this counts as unchecked.", "On 16 measured thresholds of dissociative ionisation (of halomethanes, three hydrides and three carbonyls), ωB97M-V is off by a mean of 0.25 eV (2.1%), which passes the limit of 3% that was set beforehand, as do its trends. It had no case like this one, so this counts as unchecked.", "Vertical affinities and the other thresholds have no check of their own."], "check_of_the_search": "120 of these molecules, of up to 25 atoms, were drawn at random and calculated again from other starts, with twice the search. Of 63 main-group ones, 59 kept their ionisation energies and adiabatic affinity within 0.05 eV (about 0.5% of an ionisation energy), and in 1 a value changed by over 0.2 eV or only one search found the ion. Of 57 with a transition metal, 54 kept their ionisation energies and adiabatic affinity within 0.05 eV (about 0.5% of an ionisation energy), and in none a value changed by over 0.2 eV or only one search found the ion.", "check_in_a_second_code": "Psi4 1.11 repeated ωB97M-V's single points for 56 small molecules drawn at random, from its own first guess and with no search for the electronic state. Of 99 adiabatic ionisation energies and affinities, 88 agree within 0.02 eV (about 0.2% of an ionisation energy, or 1% of an affinity), and 9 differ by over 0.1 eV. In 8 of those Psi4's total energies are the higher, as they would be if it stopped in a higher state. The median difference is 0.3 meV. ", "ionisation": {"vertical_ionisation_energy": {"eV": {"ωB97M-V": 8.96, "PBE0-D3(BJ)": 8.79, "r²SCAN-D4": 8.61, "B2GP-PLYP-D3(BJ)": 8.74, "CCSD(T)": 8.86}, "agreement": "They agree on its sign, and span 0.35 eV (4% of ωB97M-V's).", "of_which_eV": {"spin–orbit": 0.0}}, "adiabatic_ionisation_energy": {"eV": {"ωB97M-V": 8.84, "PBE0-D3(BJ)": 8.68, "r²SCAN-D4": 8.51, "B2GP-PLYP-D3(BJ)": 8.62, "CCSD(T)": 8.74}, "agreement": "They agree on its sign, and span 0.33 eV (4% of ωB97M-V's).", "of_which_eV": {"zero-point": 0.02, "spin–orbit": 0.0}}, "the_ion's_relaxation_from_the_neutral's_structure_in_ωB97M-V_eV": -0.14, "the_orbital_that_is_emptied_in_ωB97M-V": {"percent_on": {"Al 3s": 76, "Al 3p": 13}, "rms_radius_Å": 1.6, "without_that_electron_it_is_a": "doublet"}}, "attachment": {"notes": ["At the neutral's structure, Al(OMe)⁻ isn't bound in these calculations, so no vertical affinity is given.", "No form of Al(OMe)⁻ was found that holds its electron and lies less than 1 eV above Al(OMe), in ωB97X-D3(BJ) and without zero-point energy."]}, "breaking": {"a_threshold_is": "The least energy that an electron has to bring, for two parts at rest in their lowest forms. An ion can appear later than that, since no barrier or rate of breaking is calculated, and attachment happens only at the molecule's resonances, which aren't calculated either. A negative threshold means that the step gives out energy. To break a bond into neutrals or an ion pair, an electron usually has to excite the molecule first, which can take several eV more than the energy given. Only the breaks that are listed were calculated, and another, such as one within a ligand or the loss of H2 or HX, may need less.", "breaks": [{"parts": [{"species": "Al", "name": "aluminium atom", "spins": {"Al": "doublet", "Al⁺": "singlet", "Al⁻": "triplet"}, "in_ωB97M-V_eV": {"adiabatic ionisation energy": 5.66, "adiabatic electron affinity": 0.32}}, {"species": "OCH3", "name": "methoxy radical", "spins": {"OCH3": "doublet", "OCH3⁺": "singlet", "OCH3⁻": "singlet"}, "in_ωB97M-V_eV": {"adiabatic ionisation energy, to OCH3⁺ (rearranged)": 7.17, "adiabatic electron affinity": 1.46}, "notes": ["OCH3⁺ has 1 stretched or broken C–H bond (1.89 Å) and 1 new O–H contact at a bonding distance (0.98 Å).", "In the search's def2-SVP, the lowest form with the neutral's bonds is a triplet 3.5 eV higher, which may not be a minimum."]}], "thresholds": [{"bond dissociation energy at 0 K": "Al(OMe) → Al + OCH3", "eV": {"ωB97M-V": 5.07, "PBE0-D3(BJ)": 4.79, "r²SCAN-D4": 4.8, "B2GP-PLYP-D3(BJ)": 5.05, "CCSD(T)": 5.09}, "agreement": "They agree on its sign, and span 0.30 eV (6% of ωB97M-V's).", "of_which_eV": {"zero-point": -0.13, "spin–orbit": -0.01}}, {"dissociative ionisation": "e⁻ + Al(OMe) → Al⁺ + OCH3 + 2 e⁻", "eV": {"ωB97M-V": 10.73, "PBE0-D3(BJ)": 10.87, "r²SCAN-D4": 10.96, "B2GP-PLYP-D3(BJ)": 10.93, "CCSD(T)": 11.06}, "agreement": "They agree on its sign, and span 0.33 eV (3% of ωB97M-V's).", "of_which_eV": {"zero-point": -0.13, "spin–orbit": 0.0}, "dissociation_energy_of_Al(OMe)⁺_into_these_in_ωB97M-V_eV": 1.89}, {"dissociative ionisation": "e⁻ + Al(OMe) → Al + OCH3⁺ (rearranged) + 2 e⁻", "eV": {"ωB97M-V": 12.24, "PBE0-D3(BJ)": 12.15, "r²SCAN-D4": 12.24, "B2GP-PLYP-D3(BJ)": 12.22, "CCSD(T)": 12.23}, "agreement": "They agree on its sign, and span 0.09 eV (1% of ωB97M-V's).", "of_which_eV": {"zero-point": -0.02, "spin–orbit": -0.01}, "dissociation_energy_of_Al(OMe)⁺_into_these_in_ωB97M-V_eV": 3.4}, {"dissociative attachment": "e⁻ + Al(OMe) → Al⁻ + OCH3", "eV": {"ωB97M-V": 4.75, "PBE0-D3(BJ)": 4.28, "r²SCAN-D4": 4.22, "B2GP-PLYP-D3(BJ)": 4.75, "CCSD(T)": 4.66}, "agreement": "They agree on its sign, and span 0.53 eV (11% of ωB97M-V's).", "of_which_eV": {"zero-point": -0.13, "spin–orbit": 0.0}}, {"dissociative attachment": "e⁻ + Al(OMe) → Al + OCH3⁻", "eV": {"ωB97M-V": 3.61, "PBE0-D3(BJ)": 3.41, "r²SCAN-D4": 3.42, "B2GP-PLYP-D3(BJ)": 3.55, "CCSD(T)": 3.55}, "agreement": "They agree on its sign, and span 0.20 eV (6% of ωB97M-V's).", "of_which_eV": {"zero-point": -0.16, "spin–orbit": -0.01}}, {"ion pair": "e⁻ + Al(OMe) → Al⁺ + OCH3⁻ + e⁻", "eV": {"ωB97M-V": 9.27, "PBE0-D3(BJ)": 9.5, "r²SCAN-D4": 9.58, "B2GP-PLYP-D3(BJ)": 9.43, "CCSD(T)": 9.51}, "agreement": "They agree on its sign, and span 0.31 eV (3% of ωB97M-V's).", "of_which_eV": {"zero-point": -0.16, "spin–orbit": 0.0}}]}], "notes": ["In ωB97M-V the lowest dissociative ionisation here is e⁻ + Al(OMe) → Al⁺ + OCH3 + 2 e⁻, at 10.73 eV. It's the lowest in the other methods too.", "In ωB97M-V the lowest dissociative attachment here is e⁻ + Al(OMe) → Al + OCH3⁻, at 3.61 eV. It's the lowest in the other methods too."]}, "structures": [{"species": "Al(OMe)", "spin": "singlet", "spins_relaxed": ["singlet", "triplet"], "starts_relaxed": {"by the learned potential": 30, "by DFT": 6}, "in_ωB97X-D3(BJ)": {"parts": [{"part": "Al", "count": 1, "Hirshfeld_charge_e": 0.25}, {"part": "OMe", "count": 1, "distances_Å": {"Al–O": 1.676}, "Hirshfeld_charge_e": -0.25}], "zero_point_energy_eV": 1.133, "harmonic_wavenumbers_cm⁻¹": "104 111 650 1194 1194 1271 1494 1509 1509 3033 3102 3102", "atoms_Å": "Al 0.000 0.000 0.000; C -0.204 2.921 -0.929; O -0.117 1.593 -0.508; H -0.951 3.023 -1.724; H -0.495 3.570 -0.096; H 0.761 3.266 -1.315"}}, {"species": "Al(OMe)⁺", "spin": "doublet", "⟨S²⟩_in_ωB97M-V": 0.75, "starts_relaxed": {"by the learned potential": 14, "by DFT": 3}, "in_ωB97X-D3(BJ)": {"parts": [{"part": "Al", "count": 1, "Hirshfeld_charge_e": 1.06, "Hirshfeld_spin": 0.95}, {"part": "OMe", "count": 1, "distances_Å": {"Al–O": 1.597}, "Hirshfeld_charge_e": -0.06, "Hirshfeld_spin": 0.05}], "zero_point_energy_eV": 1.154, "harmonic_wavenumbers_cm⁻¹": "119 124 715 1182 1182 1310 1498 1498 1499 3096 3196 3196", "atoms_Å": "Al 0.000 0.000 0.000; C -0.228 2.880 -0.913; O -0.123 1.517 -0.483; H -0.977 2.935 -1.702; H -0.528 3.488 -0.061; H 0.743 3.199 -1.287"}}], "run_times": ["search over shapes, conformers and spins, with the learned potential OrbMol-v2 (6 atoms): 15 s on 4 vCPUs (AMD EPYC).", "ωB97X-D3(BJ) relaxations of a neutral species, with its vibrations, and its single points in four functionals and with spin–orbit coupling, and its ions at that structure, its Hartree–Fock orbitals and its dipole in small fields, in PySCF, 3 runs (1 to 6 atoms): 32 to 182 s each on 4 vCPUs (AMD EPYC).", "CCSD(T) in a quadruple-zeta basis, in PySCF, 8 runs (1 to 6 atoms): 8 to 31 s each on 4 vCPUs (AMD EPYC).", "search over the ions' shapes, conformers and spins, with the learned potential OrbMol-v2, 2 runs (5 to 6 atoms): 17 to 34 s each on 4 vCPUs (AMD EPYC).", "ωB97X-D3(BJ) relaxations of a cation, with its vibrations, and its single points in four functionals and with spin–orbit coupling, in PySCF, 3 runs (1 to 6 atoms): 9 to 112 s each on 4 vCPUs (AMD EPYC).", "ωB97X-D3(BJ) relaxations of an anion, in PySCF (6 atoms): 128 s on 4 vCPUs (AMD EPYC).", "ωB97X-D3(BJ) relaxations of an anion, with its vibrations, and its single points in four functionals and with spin–orbit coupling, in PySCF, 2 runs (1 to 5 atoms): 21 to 70 s each on 4 vCPUs (AMD EPYC)."]}